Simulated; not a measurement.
{"material": "A free film of monoclinic (P2₁/c) Hf0.5Zr0.5O2 with (100) faces, 6 layers of cations thick, in a 2×1 cell, at its crystal's own lattice, bare", "series": ["A free film of monoclinic (P2₁/c) Hf0.5Zr0.5O2 with (100) faces, 6 layers of cations thick, at its crystal's own lattice, bare. What changes is the cell, in which a larger one allows more reconstructions.", "A free film of a compound in the phase monoclinic (P2₁/c) with (100) faces, 6 layers of cations thick, in a 2×1 cell, at its crystal's own lattice, bare. What changes is the compound."], "method": "Plane-wave PAW DFT in VASP 6.6.1, with static nuclei and a 600 eV cutoff, on a neutral periodic film of Hf12Zr12O48 with 14 Å of vacuum and a dipole correction. It was cut from the crystal's r²SCAN+rVV10 structure (indexed on a cell of 5.107, 5.209 and 5.268 Å at 90.0°, 99.2° and 90.0°), with a face of 10.418 × 5.268 Å at 90.0°. Hf and Zr fill alternate planes, which cross the film. Energies are on a 1×2 k-mesh that is shifted off Γ. Levels are on a 1×2 one with Γ, which can miss a band's edge, and so are HSE06's energies, as differences from r²SCAN+rVV10's. One-shot HSE06 is HSE06's energy and levels on r²SCAN+rVV10's orbitals, without self-consistency. There is no vibrational energy, substrate or electrode. The learned potential PET-MAD, with an electrostatic term of ours, relaxed 297 arrangements of a face on 1 cut between the layers of cations, with the inside held, and then 34 whole films. It also relaxed 1 start made from the forms that like films take at another thickness or strain, in a smaller cell or in a like compound, or from its own with Hf and Zr exchanged. With steps from PET-MAD, r²SCAN+rVV10 relaxed 3 structures, and this is the lowest that keeps the phase. The others ended +0.09 and +0.17 eV from it. No larger cell was searched, and no other phase unless this film or a like one fell into it. Every atom was free, with no symmetry. The other functionals' values are single points on that structure and on its crystal's. By our own marks, a film keeps its phase if at most a twentieth of its middle layers' bonds break, as few are new, and as vectors they lie within 0.42 Å of the crystal's on average. A bond that moves by over 1.2 Å counts as broken.", "known_errors": ["r²SCAN+rVV10's bare surface energies, as means over Wulff shapes, against 17 measured on oxides, nearly all by calorimetry on powders: 28% off on average (our mark is 25%), and 7 are too large in size; the changes between them are 79% off (mark 50%), and 37 of 49 go the right way. This missed our marks. The measurements disagree too: monoclinic ZrO2 has 3.45 J/m² by its heat of solution (Radha et al., 2009), and 1.93 by that of adsorbing water (Drazin and Castro, 2015).", "r²SCAN+rVV10's shifts of the outer atoms, against 18 from diffraction on TiO2, Al2O3, MgO and ZnO: 64% off on average (our mark is 40%), and 12 are too large in size; 16 of 18 have the right sign. This missed our marks.", "The crystals' ionisation energies in HSE06, one-shot or self-consistent, against 9 from photoemission on oxides and GaN: 7% off on average (our mark is 10%), and 3 are too large in size; the changes between them are 71% off (mark 50%), and 24 of 27 go the right way. This missed our marks.", "A search with twice the effort, from another seed, found a lower form, by over 0.02 J/m², in 0 of 40 bare films that keep their phase. The largest gain was 0.00 J/m², or 0% of their mean surface energy.", "The records give the forms so found, but a film with no such start may have missed as much.", "In PBEsol, Quantum ESPRESSO's energies for each area differ from VASP's by 1.1% on average, in 82 of our bare films.", "On average over the 306 of our bare Hf0.5Zr0.5O2 films that had both, one-shot HSE06 differs from self-consistent HSE06 by 0.2% in the energy for each area, +0.05 eV (+0.6%) in the ionisation energy and +0.13 eV (+2.4%) in the gap."], "thickness_at_the_crystal's_density_nm": 1.51, "r²SCAN+rVV10_phase": "Of the 80 bonds that its middle has as cut, it has broken 0, and it has made 0 new. As vectors they lie 0.03 Å from the crystal's. The coordination there is 6.8. So it keeps its phase.", "energies": {"about": "The film's energy over that of its crystal, for the area of its two faces, so it's their mean.", "surface_energy_J_per_m2": {"r²SCAN+rVV10": 2.064, "r²SCAN": 1.836, "PBEsol": 1.697, "LDA": 1.917, "one-shot HSE06": 1.717, "HSE06": 1.714, "spread_as_percent_of_the_main_value": 18}, "the_compound's_usual_phase": "monoclinic (P2₁/c)", "the_film's_energy_over_that_phase's_crystal_meV_per_cation": {"r²SCAN+rVV10": 589.2, "r²SCAN": 524.0, "PBEsol": 484.3, "LDA": 547.3, "one-shot HSE06": 490.3, "HSE06": 489.4}}, "r²SCAN+rVV10_stress": {"about": "The film's stress beyond its crystal's, as the mean of its two faces. It's positive where a face would shrink, and x is along the cell's first axis.", "surface_stress_N_per_m": {"xx": 0.75, "yy": -0.53, "xy": 0.0}}, "levels_eV": {"the_top's_vacuum_over_the_bottom's": {"r²SCAN+rVV10": 0.0, "r²SCAN": 0.0, "PBEsol": 0.0, "LDA": 0.0, "HSE06": 0.0}, "about_the_edges": "Against the vacuum beside each face. The film's own edges are its last filled and first empty levels, wherever in the film they lie. The crystal's edges are those of the bulk, placed by the mean potential at the middle layers' cations, so they leave out surface states and confinement.", "the_film's_own_edges": {"r²SCAN+rVV10": {"top": {"ionisation_energy": 7.53, "electron_affinity": 3.54}, "bottom": {"ionisation_energy": 7.53, "electron_affinity": 3.54}, "gap": 3.99}, "one-shot HSE06": {"top": {"ionisation_energy": 8.27, "electron_affinity": 3.1}, "bottom": {"ionisation_energy": 8.26, "electron_affinity": 3.1}, "gap": 5.17}, "HSE06": {"top": {"ionisation_energy": 8.25, "electron_affinity": 3.2}, "bottom": {"ionisation_energy": 8.24, "electron_affinity": 3.2}, "gap": 5.05}}, "the_crystal's_edges": {"r²SCAN+rVV10": {"top": {"ionisation_energy": 7.83, "electron_affinity": 3.57}, "bottom": {"ionisation_energy": 7.83, "electron_affinity": 3.56}, "gap": 4.27}, "one-shot HSE06": {"top": {"ionisation_energy": 8.57, "electron_affinity": 3.12}, "bottom": {"ionisation_energy": 8.56, "electron_affinity": 3.11}, "gap": 5.45}, "HSE06": {"top": {"ionisation_energy": 8.57, "electron_affinity": 3.22}, "bottom": {"ionisation_energy": 8.57, "electron_affinity": 3.22}, "gap": 5.35}}}, "r²SCAN+rVV10_structure": {"about": "Coordinations are Hoppe's effective ones, with their weighted bond lengths. An anion's charge is Bader's, with its hydrogens'. A face's anions are those down to 1.2 Å under its outer layer of cations.", "space_group_within_0.05_A": "P2_1", "its_cut_leaves_two_like_faces": true, "the_crystal": {"coordination": 6.7, "bond_A": 2.134, "bader_charge_e": 2.66, "anions": ["8 O on 3 cations at 2.09 Å, -1.31 e", "8 O on 4 cations at 2.20 Å, -1.36 e"]}, "layers_of_cations_from_the_top": {"coordination": [5.2, 6.7, 6.8, 6.8, 6.7, 5.2], "bond_A": [2.078, 2.13, 2.135, 2.135, 2.13, 2.078], "bader_charge_e": [2.57, 2.65, 2.66, 2.66, 2.65, 2.57]}, "spacings_between_them_A": [2.203, 2.797, 2.245, 2.797, 2.203], "their_changes_from_the_crystal's_percent": [-2.1, 0.2, -0.3, 0.2, -2.1], "each_face's_anions_and_any_foreign_ones_inside": {"top": ["4 O on 2 cations at 1.97 Å, -1.21 e", "4 O on 4 cations at 2.24 Å, -1.38 e"], "bottom": ["4 O on 2 cations at 1.97 Å, -1.21 e", "4 O on 4 cations at 2.24 Å, -1.38 e"]}, "cell_A": [[10.418, 0.0, 0.0], [0.0, 5.268, 0.0], [0.0, 0.0, 28.3]], "fractional_positions": {"O": "0.4085 0.0559 0.7528; 0.9085 0.0559 0.7528; 0.8382 0.5544 0.7523; 0.3382 0.5544 0.7523; 0.1335 0.0072 0.6895; 0.6335 0.0072 0.6895; 0.1212 0.5017 0.6894; 0.6212 0.5017 0.6894; 0.3742 0.9786 0.6656; 0.8742 0.9786 0.6656; 0.8809 0.4753 0.6654; 0.3809 0.4753 0.6654; 0.0796 0.8972 0.6027; 0.5796 0.8972 0.6027; 0.1718 0.3952 0.6019; 0.6718 0.3952 0.6019; 0.4228 0.2466 0.5761; 0.9228 0.2466 0.5761; 0.3282 0.7451 0.5753; 0.8282 0.7451 0.5753; 0.1317 0.1619 0.5096; 0.6317 0.1619 0.5096; 0.1228 0.6576 0.5095; 0.6228 0.6576 0.5095; 0.8728 0.1395 0.4905; 0.3728 0.1395 0.4905; 0.8817 0.6353 0.4904; 0.3817 0.6353 0.4904; 0.0781 0.0519 0.4247; 0.5781 0.0519 0.4247; 0.1728 0.5505 0.4239; 0.6728 0.5505 0.4239; 0.4218 0.4018 0.3980; 0.9218 0.4018 0.3980; 0.3296 0.8998 0.3973; 0.8296 0.8998 0.3973; 0.6308 0.3218 0.3346; 0.1308 0.3218 0.3346; 0.6242 0.8186 0.3344; 0.1242 0.8186 0.3344; 0.3712 0.2954 0.3106; 0.8712 0.2954 0.3106; 0.3834 0.7900 0.3105; 0.8834 0.7900 0.3105; 0.5881 0.2428 0.2476; 0.0881 0.2428 0.2476; 0.6584 0.7412 0.2472; 0.1584 0.7412 0.2472", "Zr": "0.9656 0.7514 0.7180; 0.4656 0.7514 0.7180; 0.2268 0.7355 0.6385; 0.7268 0.7355 0.6385; 0.4795 0.9051 0.5397; 0.9795 0.9051 0.5397; 0.2295 0.8920 0.4603; 0.7295 0.8920 0.4603; 0.4767 0.0616 0.3615; 0.9767 0.0616 0.3615; 0.2155 0.0457 0.2820; 0.7155 0.0457 0.2820", "Hf": "0.2853 0.2514 0.7146; 0.7853 0.2514 0.7146; 0.0264 0.2349 0.6385; 0.5264 0.2349 0.6385; 0.2741 0.4054 0.5396; 0.7741 0.4054 0.5396; 0.0240 0.3917 0.4604; 0.5240 0.3917 0.4604; 0.2764 0.5622 0.3615; 0.7764 0.5622 0.3615; 0.0352 0.5456 0.2854; 0.5352 0.5456 0.2854"}}, "run_times": ["a crystal's r²SCAN+rVV10 relaxation in VASP, with steps from PET-MAD (12 atoms): 255 s on 16 vCPUs (AMD EPYC).", "a search of the faces with the learned potential PET-MAD, 4 runs (36 to 72 atoms): 131 to 471 s each on 16 vCPUs (AMD EPYC, Intel Xeon).", "a film's r²SCAN+rVV10 relaxation in VASP, with steps from PET-MAD, 6 runs (36 to 72 atoms): 414 to 1,008 s each on 16 vCPUs (AMD EPYC, Intel Xeon).", "relaxations with the learned potential PET-MAD, 2 runs (36 to 72 atoms): 20 to 35 s each on 8 vCPUs (AMD EPYC, Intel Xeon).", "a film's single points in VASP, in r²SCAN+rVV10, r²SCAN, PBEsol and the LDA, with Bader's charges by critic2 (72 atoms): 2,140 s on 16 vCPUs (AMD EPYC).", "a film's one-shot HSE06 single point in VASP, after one in r²SCAN+rVV10 (72 atoms): 885 s on 16 vCPUs (Intel Xeon).", "a film's HSE06 single point in VASP, after one in r²SCAN+rVV10 (72 atoms): 4,666 s on 32 vCPUs (AMD EPYC).", "a crystal's single points in VASP, in r²SCAN+rVV10, r²SCAN, PBEsol and the LDA, with Bader's charges by critic2 (24 atoms): 372 s on 8 vCPUs (Intel Xeon).", "a crystal's one-shot HSE06 single point in VASP, after one in r²SCAN+rVV10 (24 atoms): 159 s on 16 vCPUs (AMD EPYC).", "a crystal's HSE06 single point in VASP, after one in r²SCAN+rVV10, 2 runs (12 to 24 atoms): 929 to 1,298 s each on 32 vCPUs (AMD EPYC).", "a crystal's single points in VASP, in r²SCAN+rVV10, r²SCAN, PBEsol and the LDA, with Bader's charges by critic2 (12 atoms): 322 s on 16 vCPUs (AMD EPYC).", "a crystal's one-shot HSE06 single point in VASP, after one in r²SCAN+rVV10 (12 atoms): 210 s on 8 vCPUs (AMD EPYC)."]}